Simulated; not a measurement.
{"formula": "La2Rh4Sn3", "space_group": "Cmce", "property": "Mössbauer parameters", "of": {"nucleus": "119Sn"}, "method": {"name": "r²SCAN", "program": "dft", "known_error": "In our tests its isomer shifts missed 27 measured ones by 0.12 mm/s on average, and its splittings were typically a quarter off, and too large for tin(II)."}, "notes": ["The parameters are for atoms at rest. Velocities are for the γ ray of 23.87 keV. The splitting has the sign of eQVzz, for the excited level's tabulated quadrupole moment Q of −132 mb (Stone, IAEA, INDC(NDS)-0833, 2021). A site's number counts its element's sites in the structure's order.", "The isomer shift is against CaSnO₃ or SnO₂, from the density at the nucleus by a straight line that is fitted to the measured shifts of 27 sites. How well it ranks similar crystals hasn't been tested.", "Spin–orbit coupling is left out, which can move the gradients at and beside Sn. In our tests it moved some heavy elements' by next to nothing, and Bi's in Bi₂Se₃ by over half.", "Where the asymmetry is near 1, the signs and Vzz's axis say little."], "structure": {"cell": {"a": 6.127, "b": 16.595, "c": 7.303}, "sites": [["La", "8f", 0, 0.1042, 0.4274], ["Rh", "8e", 0.25, 0.4255, 0.25], ["Rh", "8f", 0, 0.1719, 0.0229], ["Sn", "4a", 0, 0, 0], ["Sn", "8e", 0.25, 0.2643, 0.25]], "relaxed_in": "r²SCAN", "starting_structure": "a calculated one from the Open Quantum Materials Database"}, "values": {"sites": {"Sn1": {"isomer_shift_mm_per_s": 1.52, "quadrupole_splitting_mm_per_s": -1.03, "Vzz_1e21_V_per_m2": 11.4, "asymmetry": 0.77, "Vzz_axis": "at 88° to its shortest bond (to Rh)"}, "Sn2": {"isomer_shift_mm_per_s": 1.71, "quadrupole_splitting_mm_per_s": -1.13, "Vzz_1e21_V_per_m2": 12.1, "asymmetry": 0.91, "Vzz_axis": "at 90° to its shortest bond (to Rh)"}}, "mean_isomer_shift_mm_per_s": 1.64}, "ground_state": {"method": "r²SCAN", "program": "dft", "energy_above_hull_meV_per_atom": 1, "magnetic_order": "none"}, "notes_on_the_results": {"notes": ["By Löwdin's projections, Sn1's valence shell holds 1.31 s and 2.88 p electrons, of which the p orbital along the axis of Vzz holds 0.91 electrons, and the two across it 0.99 each on average; Sn2's valence shell holds 1.32 s and 2.67 p electrons, of which the p orbital along the axis of Vzz holds 0.80 electrons, and the two across it 0.94 each on average. These counts move charge from anions to cations, so they compare only between sites with like neighbours, and to about 0.03 electron. In our tests an imbalance of under 0.2 electron followed the gradient poorly. In a few test crystals an s electron was worth about +3.6 mm/s of shift, and a p electron −0.4."]}, "run_times": {"this_property": ["r²SCAN single point with electric field gradients, 2 runs (18 atoms): 17 s (240 k-points) and 36 s (576 k-points) on 16 vCPUs (AMD EPYC).", "r²SCAN single point (18 atoms, 240 k-points): 24 s on 16 vCPUs (AMD EPYC).", "Together these used 21 vCPU-minutes."]}}